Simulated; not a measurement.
{"formula": "SrTaSbO6", "space_group": "P-31c", "property": "Bader charges", "method": {"name": "r²SCAN, with Bader's analysis of the density", "program": "our DFT code", "known_error": "In our tests on over 100 crystals, our DFT code's and VASP's mean charges of an element differed by 0.01 e in the median, and by about 0.3 e at most, in perchlorates, where our DFT code's match a calculation with all the electrons."}, "notes": ["A Bader charge is not an oxidation state: in a salt it's usually smaller, and in an alloy it also counts how the atoms share the space.", "Our own script averages the atoms' charges, and gives any maximum of the density on a bond between two like atoms of a non-metal or metalloid to those atoms.", "The values leave out spin–orbit coupling.", "The remaining notes are on the crystal's structure and ground state.", "In a wide-gap oxide of Ti, V, Nb, Ta, Mo or W, the gap in r²SCAN is typically 0 to 15% below the measured edge of absorption, by our tests."], "structure": {"cell": {"a": 5.327, "c": 10.643}, "sites": [["Sr", "2b", 0, 0, 0], ["Ta", "2c", "1/3", "2/3", 0.25], ["Sb", "2d", "2/3", "1/3", 0.25], ["O", "12i", -0.0009, 0.3812, 0.1468]], "relaxed_in": "r²SCAN", "starting_structure": "a calculated one from the Alexandria database"}, "values": {"mean_charges_e": {"Sr": 1.72, "Ta": 3.02, "Sb": 3.07, "O": -1.3}, "mean_basin_volumes_Å3": {"Sr": 17.9, "Ta": 9.1, "Sb": 9.0, "O": 15.8}}, "ground_state": {"method": "r²SCAN", "program": "our DFT code", "energy_above_hull_meV_per_atom": 54, "magnetic_order": "none"}, "run_times": {"this_property": ["Our DFT code, r²SCAN single point with Bader charges (18 atoms, 196 k-points): 23 s on 4 vCPUs (AMD EPYC)."]}}